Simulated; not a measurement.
{"formula": "V4GaSiC2", "space_group": "P-6m2", "property": "optical response and colour of a metal", "method": {"name": "r²SCAN", "program": "dft", "known_error": "In our tests on 21 metals, its reflectance near 633 nm missed the measured one by 4 percentage points in the median, but by 19 to 28 in copper, TiN and AuAl₂, and in an earlier test by 38 in VN."}, "notes": ["The spectrum is that of independent particles, without local fields or spin–orbit coupling. The free electrons' damping isn't calculated, but taken as 0.1 eV. The transitions between bands are smeared by 0.1 eV, and their lifetimes, which would smooth peaks and dips, are left out.", "A reflectance is a flat surface's at normal incidence, and the colour is that of its mirror reflection in daylight. They and ε are means over polarisations. The film is free-standing and has that mean ε, and the sunlight is AM1.5G. The sphere is far smaller than the wavelength, and a value for a range is a mean over photon energy. The dip is the lowest clear local minimum from 390 to 750 nm, and its place is only rough.", "The lowest plasmon is taken as the first energy at which ε₁ rises through zero with an ε₂ under 2, or under 5 if that zero is sharp. The strongest peak of energy loss can lie far higher. Over 8 eV ε₁ often grazes zero, so the plasmon can be many eV wide, and another zero could have counted. Its energy hasn't been tested against measurement."], "structure": {"cell": {"a": 2.93, "c": 12.349}, "sites": [["V", "2g", 0, 0, 0.3472], ["V", "2h", "1/3", "2/3", 0.1685], ["Ga", "1a", 0, 0, 0], ["Si", "1d", "1/3", "2/3", 0.5], ["C", "2i", "2/3", "1/3", 0.2561]], "relaxed_in": "r²SCAN", "starting_structure": "a calculated one, made by putting other elements into a structure from the Materials Project or the Crystallography Open Database and relaxing it with the learned potential PET-OMat"}, "values": {"unscreened_plasma_energy_of_free_electrons_eV": 3.67, "least_unscreened_plasma_energy_over_polarisations_eV": 1.67, "polarisation_of_plasmon_and_onset": "across c", "lowest_plasmon_eV": 18.96, "interband_onset_eV": null, "reflectance_percent": {"450 nm": 49, "550 nm": 46, "633 nm": 48, "650 nm": 49}, "permittivity_at_633_nm": {"ε1": 2.7, "ε2": 18}, "dip_in_reflectance": {"wavelength_nm": 570, "reflectance_percent": 46}, "interband_ε2": {"0.5 eV": 70, "0.75 eV": 32, "1 eV": 24, "1.25 eV": 37, "1.5 eV": 24, "2 eV": 17, "3 eV": 13, "5 eV": 14}, "colour_CIELAB": {"L*": 74, "a*": 1, "b*": -2, "C*": 3}, "sunlight_absorbed_by_an_opaque_piece_percent": 46, "daylight_through_a_10_nm_film_percent": 26, "width_of_hyperbolic_range_eV": 0.0, "absorption_of_a_small_sphere_in_water_um2_per_um3": {"400 to 700 nm": 13, "700 to 1350 nm": 5.3}, "mean_interband_ε2_from_800_to_2500_nm": 34}, "ground_state": {"method": "r²SCAN", "program": "dft", "energy_above_hull_meV_per_atom": 22, "magnetic_order": "none"}, "notes_on_the_results": {"notes": ["The free electrons' plasma energy is 3.67 eV (4.3 across c and 1.7 along c). The plasmon is given for light polarised across c, where the crystal conducts best. That polarisation's ε₁ first rises through zero at 0.91 eV, but with an ε₂ of 20 that is too damped to count as a plasmon. The lowest zero that is sharp, or has little loss, is the plasmon at 18.96 eV.", "Up to 8 eV, the mean ε₂ of the transitions between bands has local peaks of 71 at 0.5 eV, 37 at 1.2 eV and 16 at 5.5 eV. For light polarised across c, the ε₂ of the transitions between bands is already over 1 at 0.3 eV, the lowest energy that is looked at, so no onset is given. A clear window, in which it stays under 1 just above the plasmon, is looked for only where the plasmon lies under 5 eV.", "At 633 nm, by axis, ε is 5.0 + 14i across c and −1.8 + 25i along c. Depending on the polarisation, it reflects 43% across c and 59% along c, a contrast of 15 points by the unrounded values.", "The absorption of a small sphere of it in water has no strong, clear peak between 0.5 and 5 eV, but rises to 33 μm² per μm³ by 5 eV. The sphere's plasmon needs ε₁ near −3.5 and a small ε₂.", "From 0.3 eV, the lowest energy that is looked at, to 0.90 eV, ε₁ is negative for one polarisation and positive for another, and that is the widest of several such stretches. But to count as hyperbolic it has to be larger in size than ε₂ in both, and no such range is 0.05 eV wide. Within that stretch it comes nearest at 0.30 eV, where ε is −123 + 96i across c and 51 + 82i along c."]}, "run_times": {"this_property": ["r²SCAN single point with independent-particle optics (8 atoms, 900 k-points, 91 bands, k·p interpolation between the k-points): 69 s on 4 vCPUs (AMD EPYC)."]}}